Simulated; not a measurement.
{"formula": "MnCr2TiSe6", "space_group": "R3", "property": "band gap", "method": {"name": "HSE06, without phonons or spin–orbit coupling", "program": "dft", "known_error": "In our tests on 44 magnetic insulators of 3d metals, HSE06 missed the measured gap, mostly an edge of absorption, by 0.7 eV on average, and was usually too wide."}, "notes": ["The least direct gap is taken within one spin.", "HSE06's band edges were sought on its k-mesh, at points where the ground state's bands lie at or near their edges, and where its own levels pointed to a narrower gap. So a place that symmetry doesn't fix is usually taken from those bands, and is only rough.", "HSE06 can open a false gap in a magnetic chalcogenide, pnictide or intermetallic compound of V, Cr, Fe, Co or Ni that is really a metal, or make a real gap far too wide: in one of our tests three times the measured one.", "Coordinates of k are in the reciprocal axes of the conventional cell.", "The remaining notes are on the crystal's structure and ground state.", "r²SCAN can choose the wrong magnetic order, or give one to a crystal that really has none."], "caution": "The crystal's structure or ground state is in some doubt; see the notes after the results.", "values": {"band_gap_eV": 0.54, "gap_type": "indirect", "valence_top_at": "Γ", "conduction_bottom_at": "zone-boundary point k = (0, 0.5, 1)", "least_direct_gap_eV": 0.84, "least_direct_gap_at": "near k = (0, 0.24, 0.94)"}, "structure": {"cell": {"a": 6.433, "c": 17.48}, "sites": [["Mn", "3a", 0, 0, 0], ["Cr", "3a", 0, 0, 0.1882], ["Cr", "3a", 0, 0, 0.6885], ["Ti", "3a", 0, 0, 0.5018], ["Se", "9b", 0.0159, 0.3483, 0.7639], ["Se", "9b", 0.0269, 0.6753, 0.2626]], "relaxed_in": "r²SCAN", "starting_structure": "a calculated one from the Alexandria database"}, "ground_state": {"method": "r²SCAN", "program": "dft", "energy_above_hull_meV_per_atom": 94, "band_gap_eV": 0.16, "magnetic_order": "ferromagnetic"}, "notes_on_the_results": {"notes": ["Both edges belong to the majority spin.", "The remaining notes are on the crystal's structure and ground state.", "Calculated moments can open a gap as narrow as this crystal's in one that is really a metal, as r²SCAN's do in TaSe₂, though a real gap may also be wider."]}, "run_times": {"this_property": ["HSE06 single point with band energies, 5 runs (10 atoms, 50 k-points, spin-polarised): from 70 s (bands at 6 k-points) to 2.1 min (bands at 19 k-points) on 16 vCPUs (AMD EPYC), summing to 8.2 min.", "PBEsol+U single point, 6 runs (10 atoms, 16 k-points, spin-polarised): 10 to 17 s each on 4 vCPUs (AMD EPYC), summing to 88 s.", "PBEsol+U search for the lowest filling of the orbitals (10 atoms, 16 k-points, spin-polarised, light settings): 2.8 min on 4 vCPUs (AMD EPYC).", "Together these used 2.5 vCPU-hours."]}}